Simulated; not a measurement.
{"step": "Si–Cl + H₂O → Si–OH + HCl", "site": "a dangling bond on Si, backed by two Si and one O", "place": "0.6 Å into the Si from interface 1, the upper (001) face of Si under SiO₂", "stack": "HfO₂/SiO₂ on Si(001)", "series": ["water at one passivated site (at H102, a dangling bond on Si, backed by two Si and one O) in a stack of HfO₂/SiO₂ on Si(001), by the passivant", "X–Cl + H₂O → X–OH + HCl (X is the site's own atom), at the dangling bond that H102 leaves in a stack of HfO₂/SiO₂ on Si(001), and in stacks of the same bonding, by the channel's share of Ge"], "model": "The clean cell has 289 atoms and is 10.9 × 10.9 Å in the plane. It repeats 16 Å of Si, 6 Å of amorphous SiO₂, 10 Å of amorphous HfO₂ and 6 Å of amorphous SiO₂, with no vacuum. The cell is a periodic stack of 16 Å of Si(001), at its own r²SCAN lattice in the plane, and 10 Å of amorphous HfO₂, of about 9.5 g/cm³, with 6 Å of amorphous SiO₂ between them on each side. The channel's two faces have 24 Si–O and 4 Si–H bonds, and 2 Si–Si between their own atoms. The film has just enough oxygen to close every shell. The learned potentials NEP89 and PET-MAD melted the film and cooled it over about 160 ps, with restraints that kept the faces' chosen bonds, the layers and a small dipole, and kept it from crystallising. It was chosen from several such quenches for a clean gap and a weak field in the channel, in r²SCAN. r²SCAN made and undid 24 defects in it, to let it settle, and relaxed its atoms and its period. A real interface has many local structures, and this is only one model.", "method": "Plane-wave PAW DFT in our DFT code, with waves that fade out about a cutoff of 510 eV and end at 561, the one k-point (¼, ¼, ¼) and 0.01 eV of Gaussian smearing. A model of springs sketched routes for this step, with its possible partners and the sides from which they meet. PET-MAD and another learned potential followed those, and proposed 5 routes. The meta-GGA r²SCAN took a single point at each one's top, and relaxed the ends of each, with all atoms free in a fixed lattice. It ran a climbing-image nudged elastic band of five inner images on 3 of them, and the one with about the lowest top is given, with a preference for the named bonds and for low ends. The screened hybrid HSE06 then relaxed that route's ends and band again. The values in the double range-separated hybrid HISS are single points on HSE06's structures. The values in r²SCAN+rVV10 and the GGA RPBE are single points on r²SCAN's structures. The periodic images of each stage's fitted dipole are removed by this study's own model of layered dielectrics. Every functional's start, top and end were solved with a search for lower electronic states. This is one step at one site of one model, and another mechanism can be lower. The energies have no vibrations, tunnelling or temperature.", "known_errors": "Against 10 measured activation energies of H₂'s reaction with dangling bonds and of the H's loss, with zero-point terms, HSE06 was 0.35 eV off on average (16% of their size). That missed our marks, but beat predicting no change between like cases. The others' mean misses were: HISS 0.36 eV (17%), r²SCAN 0.39 eV (18%). At the Si and Ge of a channel, its barriers counted from H₂ in the gas were on average 0.33 eV too low (21%), and its energies to free an H atom 0.48 eV too high (18%). Some of the measured barriers count from H₂ dissolved in the oxide, which could move that first error by 0.1 eV (6%) either way. Those are all in Si, SiGe, SiC or SiO₂, and no other material's, passivant's or step's energy was checked. In 162 cases drawn at random, a wider search from another seed found a top over 0.1 eV lower in r²SCAN for 11, by up to 1.05 eV (65% of its barrier). In 124 cases, VASP's r²SCAN barrier on the same structures differed by 0.01 eV on average (0.9%). A site alone was relaxed once from the clean stack's structure, with no search for lower forms. ", "notes": ["In HSE06 and r²SCAN the step between the relaxed ends differs from its name, as Si91–O291 is bonded at both ends."], "conventions": "The reaction energy is the end's less the start's. Each is this route's own local minimum, with the reactants or the products side by side, and their lowest form can lie well under it. Atoms keep their numbers in the clean stack, but for added ones and the site's own H, which follow those, and z runs across the layers. Each near atom is given in one periodic image, so a bond may cross the cell's edge. An IAO charge is an atom's charge in our DFT code's intrinsic atomic orbitals.", "bonds_in_HSE06": {"broken": ["Si91–Cl290", "O291–H293"], "formed": ["Hf140–Cl290", "Cl290–H293"]}, "barrier_eV": {"HSE06": 0.47, "HISS": 0.44, "r²SCAN": 0.48, "r²SCAN+rVV10": 0.49, "RPBE": 0.54}, "reverse_barrier_eV": {"HSE06": 3.14, "HISS": 3.19, "r²SCAN": 3.18, "r²SCAN+rVV10": 3.14, "RPBE": 3.55}, "reaction_energy_eV": {"HSE06": -2.68, "HISS": -2.75, "r²SCAN": -2.7, "r²SCAN+rVV10": -2.65, "RPBE": -3.01}, "eV over the neutral passivated site alone and H₂O in the gas": {"start": {"HSE06": 1.9, "HISS": 1.9, "r²SCAN": 1.7, "r²SCAN+rVV10": 1.45, "RPBE": 2.52}, "top": {"HSE06": 2.37, "HISS": 2.34, "r²SCAN": 2.17, "r²SCAN+rVV10": 1.95, "RPBE": 3.06}, "end": {"HSE06": -0.77, "HISS": -0.85, "r²SCAN": -1.0, "r²SCAN+rVV10": -1.2, "RPBE": -0.49}}, "agreement_of_the_functionals": {"spread_of_the_barrier": "0.10 eV, or 21% of HSE06's barrier", "all_give_the_reaction_energy_one_sign": true}, "paths": {"HSE06": {"distance_along_it_angstrom": [0.0, 1.98, 3.88, 5.77, 7.57, 9.22, 10.93], "uncorrected_energy_eV": [0.0, 0.46, -0.16, -1.34, -1.97, -2.35, -2.68], "lengths_angstrom": {"Si91–Cl290": [2.17, 3.12, 4.09, 4.67, 5.28, 6.17, 6.7], "Si91–O291": [1.95, 1.75, 1.66, 1.64, 1.64, 1.64, 1.64], "Hf140–Cl290": [7.56, 6.93, 5.8, 4.95, 4.25, 3.11, 2.72], "Cl290–H293": [2.53, 1.62, 1.42, 1.3, 1.3, 1.33, 1.32], "O291–H293": [0.98, 1.08, 1.28, 1.79, 2.94, 3.8, 5.03]}}, "r²SCAN": {"distance_along_it_angstrom": [0.0, 1.84, 3.59, 5.88, 7.69, 9.59, 11.1], "uncorrected_energy_eV": [0.0, 0.48, 0.09, -1.43, -2.0, -2.44, -2.69], "lengths_angstrom": {"Si91–Cl290": [2.16, 3.0, 4.02, 4.76, 5.28, 6.31, 6.67], "Si91–O291": [1.98, 1.77, 1.67, 1.65, 1.64, 1.64, 1.64], "Hf140–Cl290": [7.54, 6.98, 5.83, 4.88, 4.23, 2.96, 2.72], "Cl290–H293": [2.58, 1.59, 1.37, 1.3, 1.3, 1.34, 1.32], "O291–H293": [0.98, 1.12, 1.39, 1.85, 2.94, 3.94, 5.0]}}}, "hydrogen's_vibrations_in_r²SCAN": {"moving_atoms_with_all_others_held": ["H293"], "harmonic_modes_per_cm": {"start": [1016, 1245, 3221], "top": [942, 1033, 1613], "end": [468, 701, 2409]}, "note": "The top's unstable mode needs atoms that are held here, so it isn't among these, and the top's zero-point term keeps a mode too many.", "zero_point_energy_to_add_eV": {"barrier": {"H": -0.117, "D": -0.083}, "reverse_barrier": {"H": 0.001, "D": 0.0}, "reaction_energy": {"H": -0.118, "D": -0.083}}}, "rates": {"about": "Estimates as (kT/h) exp(−barrier/kT), with any zero-point term above, and with no entropy or tunnelling. They are for atoms that already lie as at that end, so the supply of a reactant isn't in them. A barrier under 0.15 eV has none, nor has a path with no top between its ends, or an end that is held or that lies over a dip. The isotope ratio is from the harmonic partition functions of the modes above. An error of 0.1 eV is a factor of 18 at 125 °C, and of 6 at 400 °C.", "forward at 125 °C": {"log10_per_second": {"HSE06": 8.5, "HISS": 8.8, "r²SCAN": 8.3, "r²SCAN+rVV10": 8.2, "RPBE": 7.6}, "spread_in_decades": 1.2, "rate_over_that_with_D_for_every_moving_H": 2.6}, "forward at 400 °C": {"log10_per_second": {"HSE06": 10.5, "HISS": 10.7, "r²SCAN": 10.4, "r²SCAN+rVV10": 10.4, "RPBE": 10.0}, "spread_in_decades": 0.7, "rate_over_that_with_D_for_every_moving_H": 1.7}, "reverse at 125 °C": {"log10_per_second": {"HSE06": -26.8, "HISS": -27.5, "r²SCAN": -27.3, "r²SCAN+rVV10": -26.8, "RPBE": -32.0}, "spread_in_decades": 5.2, "rate_over_that_with_D_for_every_moving_H": 1.1}, "reverse at 400 °C": {"log10_per_second": {"HSE06": -10.4, "HISS": -10.7, "r²SCAN": -10.7, "r²SCAN+rVV10": -10.4, "RPBE": -13.4}, "spread_in_decades": 3.0, "rate_over_that_with_D_for_every_moving_H": 1.1}}, "electrons_in_HSE06": {"gap of Si, eV": 1.13, "start": {"iao_charges": {"Cl290": -0.36, "O291": -0.62, "H292": 0.41, "H293": 0.38, "Si91": 0.89}}, "top": {"iao_charges": {"Cl290": -0.48, "O291": -0.63, "H292": 0.41, "H293": 0.33, "Si91": 0.95}}, "end": {"iao_charges": {"Cl290": -0.09, "O291": -0.83, "H292": 0.4, "H293": 0.26, "Si91": 1.06}}}, "ends_in_HSE06": {"start": [{"atom": "Cl290", "bonds_angstrom": {"Si91": 2.167}}, {"atom": "O291", "bonds_angstrom": {"H292": 0.968, "H293": 0.98, "Si91": 1.946}, "bond_angles_degrees": [106.0, 107.3, 113.5]}, {"atom": "H292", "bonds_angstrom": {"O291": 0.968}}, {"atom": "H293", "bonds_angstrom": {"O291": 0.98}}, {"atom": "Si91", "bonds_angstrom": {"O97": 1.672, "O291": 1.946, "Cl290": 2.167, "Si81": 2.315, "Si88": 2.321}}], "end": [{"atom": "Cl290", "bonds_angstrom": {"H293": 1.316, "Hf140": 2.724}, "bond_angles_degrees": [100.5]}, {"atom": "O291", "bonds_angstrom": {"H292": 0.959, "Si91": 1.639}, "bond_angles_degrees": [118.4]}, {"atom": "H292", "bonds_angstrom": {"O291": 0.959}}, {"atom": "H293", "bonds_angstrom": {"Cl290": 1.316}}, {"atom": "Si91", "bonds_angstrom": {"O291": 1.639, "O97": 1.66, "Si81": 2.307, "Si88": 2.31}, "bond_angles_degrees": [102.2, 107.2, 107.4, 107.5, 116.1, 116.8]}]}, "near_atoms_in_HSE06_angstrom": {"start": {"H293": [0.06, -1.21, 0.05], "O291": [-0.91, -1.21, -0.05], "Cl290": [0.1, 1.25, -0.56], "H292": [-1.16, -2.13, -0.2], "Si91": [-1.35, -0.04, -1.54], "O272": [0.18, -1.06, 2.1], "O101": [1.65, -1.78, 0.01], "O129": [-1.94, 0.76, 1.58], "Si217": [-1.41, -0.6, 2.31], "Si119": [1.56, -1.81, 1.65], "Si81": [0.23, -1.13, -2.84], "Si90": [1.35, -2.6, -1.4], "O97": [-2.81, -0.8, -1.26], "O98": [0.2, -3.67, -0.89], "O237": [-2.61, -1.72, 2.07], "O205": [-0.91, 3.16, 1.75], "Si175": [-2.3, 2.34, 1.73], "Si88": [-2.49, 1.67, -2.62], "O103": [1.31, 3.74, 0.26], "O120": [1.55, -3.34, 2.11], "Si92": [2.0, 3.71, -1.26], "Si275": [0.03, 4.3, 1.1], "Si94": [-3.66, -2.19, -1.42], "O105": [-3.8, -2.9, 0.06], "Si251": [-4.04, -2.33, 1.56], "Si89": [-0.76, -4.93, -1.31], "Si86": [-2.44, -3.82, -2.57], "Si254": [0.86, -4.37, 3.13], "O169": [4.73, 0.54, 2.85], "O214": [0.65, 5.13, 2.34], "O241": [1.72, -4.52, 4.48], "O173": [2.93, 3.19, 5.45], "Hf140": [4.77, 3.77, 4.82], "O201": [5.45, 5.07, 3.5]}, "top, those over 0.1 Å from the start": {"H293": [0.0, 0.0, 0.0], "O291": [-0.89, -0.6, -0.12], "Cl290": [0.98, 1.22, -0.39], "H292": [-0.7, -1.55, -0.1], "Si91": [-1.46, -0.18, -1.72], "O272": [0.07, -1.12, 1.99], "O101": [1.73, -1.85, -0.01], "O129": [-1.97, 0.84, 1.65], "O97": [-2.76, -1.1, -1.43], "O98": [0.09, -3.56, -0.92], "O237": [-2.68, -1.67, 1.91], "O103": [1.35, 3.96, 0.26], "Si94": [-3.76, -2.38, -1.48], "O105": [-3.93, -2.99, 0.02], "Si86": [-2.47, -3.91, -2.64], "O214": [0.57, 5.17, 2.39]}, "end, those over 0.1 Å from the start": {"H293": [2.32, 4.08, 2.54], "O291": [-0.34, 1.04, -0.46], "Cl290": [3.23, 3.12, 2.51], "H292": [0.17, 0.58, 0.21], "Si91": [-1.22, 0.14, -1.51], "O272": [-0.15, -1.02, 1.62], "O101": [1.75, -1.74, -0.08], "O129": [-2.11, 0.86, 1.6], "Si217": [-1.63, -0.56, 2.21], "Si119": [1.34, -1.71, 1.48], "O97": [-2.28, -0.95, -0.85], "O237": [-2.89, -1.59, 2.01], "Si175": [-2.36, 2.45, 1.73], "O103": [1.22, 3.61, 0.2], "O120": [1.37, -3.2, 2.07], "Si94": [-3.4, -2.09, -1.3], "O105": [-3.9, -2.89, 0.03], "Si251": [-4.24, -2.35, 1.52], "O169": [4.71, 0.42, 2.82], "O214": [0.79, 5.14, 2.23], "O173": [2.89, 3.16, 5.6], "Hf140": [4.66, 3.72, 4.75]}}, "other_routes_in_r²SCAN": ["Its top lies 0.12 eV under the given one's, and in it O272–H293 also breaks, O291–H293 doesn't change as named and Si217–O272 also forms.", "Its top lies 0.04 eV under the given one's, and in it Si217–O291 also forms and Si91–O291 doesn't change as named."], "run_times": ["r²SCAN relaxation in our DFT code (289 atoms): 156 s on 16 vCPUs (AMD EPYC).", "r²SCAN single point with a search for lower states in our DFT code, 5 runs (289 to 292 atoms): 184 to 226 s each on 32 vCPUs (AMD EPYC).", "sketches of the reaction's routes from a model of springs: 3 s on 2 vCPUs (AMD EPYC).", "searches for saddles and their ends with a learned potential, and not DFT (292 atoms): 61 s on one shared H100.", "r²SCAN single point in our DFT code, 5 runs (292 atoms): 65 to 83 s each on 16 vCPUs (AMD EPYC).", "r²SCAN relaxation of a reaction's end in our DFT code, 11 runs (289 to 292 atoms): 149 to 401 s each on 16 vCPUs (AMD EPYC).", "search of the reaction's routes with the learned potential PET-MAD (292 atoms): 679 s on 16 vCPUs (AMD EPYC).", "r²SCAN elastic band in our DFT code, 3 runs (292 atoms): 628 to 1,033 s each on 32 vCPUs (AMD EPYC).", "HSE06 relaxation in our DFT code (289 atoms): 481 s on 32 vCPUs (AMD EPYC).", "HSE06 single point with a search for lower states in our DFT code, 2 runs (289 to 292 atoms): 74 to 79 s each on one H100.", "HSE06 relaxation of a reaction's end in our DFT code, 3 runs (289 to 292 atoms): 20 to 29 s each on one H200.", "HSE06 elastic band in our DFT code (292 atoms): 242 s on one H100.", "HSE06 single point with a search for lower states in our DFT code, 3 runs (289 to 292 atoms): 71 to 74 s each on one H200.", "HISS single point with a search for lower states in our DFT code, 5 runs (289 to 292 atoms): 91 to 143 s each on one H200.", "RPBE single point with a search for lower states in our DFT code, 5 runs (289 to 292 atoms): 86 to 114 s each on 32 vCPUs (AMD EPYC).", "r²SCAN+rVV10 single point with a search for lower states in our DFT code, 5 runs (289 to 292 atoms): 104 to 113 s each on 32 vCPUs (AMD EPYC).", "r²SCAN displacements of hydrogen in our DFT code, 3 runs (292 atoms): 246 to 309 s each on 16 vCPUs (AMD EPYC)."]}